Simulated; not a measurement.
{"material": "P-3m1 Ag₂F(01-11) on P6₃/mmc CuS(0001)", "family": "joints between two conductors", "design": {"substrate": "CuS", "film": "Ag2F", "fit": 1}, "method": "One abrupt interface between two stoichiometric slabs in vacuum, at 0 K, with the film strained to the substrate. Indices are on the axes of each space group's standard setting. Each crystal was relaxed beforehand in r²SCAN+rVV10 in VASP. The learned potential PET-MAD ranked its faces and endings, and with D3 chose the arrangement, and but for magnetic metals and some other magnets set the film's thinning and inner displacements and each slab's far face, which DFT holds as they are. r²SCAN+rVV10 in our DFT code (PAW, 480 eV, dipole correction) relaxed up to 6 Å on each side of the interface, and the same atoms of each slab alone, for up to three pairs of endings. The values are those of the pair whose joined cell has the lowest energy in that DFT, once their unlike far faces are allowed for. The joined cells have the same atoms, and what one far face costs more than another is taken from single points of the same method, on slabs as wide as one repeat of the ending, which have those far faces, as the potential relaxed them, under the same top.", "check_against_measurements": {"summary": "The works were compared with published values for 30 pairs. The 6 pairs of solid elements, whose values rest on estimated surface energies, were 0.27 J/m² off (root mean square), but the 24 of a metal on a carbide, nitride or boride, mostly measured as liquid drops and then raised by 28% (the median by which the solid metals' calculated surface energies exceed their liquids' measured surface tensions), were 1.3 J/m² too high on average, and their differences hardly beat predicting none (1.15 against 1.26 J/m²). The work functions of 41 faces, nearly all of elements, were 0.31 eV off, and 0.11 eV too low on average. Works between other compounds, and the distance, are unchecked. About a fifth of the library was added after this comparison: most of its magnets, ordered alloys and semimetals, every crystal of over 24 atoms, and those with Pr, Nd or a noble gas.", "properties": {"work of separation": {"bar": "missed, with an error in a change of 1.18 J/m², against a bar of 0.45 and 1.44 for predicting no change", "least_change_taken_as_resolved": "1.45 J/m²"}, "contact potential": {"bar": "missed, with an error in a change of 0.41 eV, against a bar of 0.30 and 0.82 for predicting no change", "least_change_taken_as_resolved": "0.45 eV"}}}, "warnings": ["Nothing tests how far the two crystals would react in time, or whether this interface could be grown. Other faces, endings or oxygen contents can give very different values."], "caution": "Some of these results are doubtful; see the notes after them.", "substrate": {"formula": "CuS", "space_group": "P6_3/mmc", "lattice_lengths_A": [3.755, 3.755, 16.253], "face": "(0001)", "cells_in_the_ending": 1, "outer_planes_before_relaxing": "CuS, Cu at 2.3 Å", "on_the_relaxed_bare_face": "each element's outermost atom lies at a depth of 0.0 Å for S and 0.0 Å for Cu", "bare_work_function_eV": 5.62}, "film": {"formula": "Ag2F", "space_group": "P-3m1", "lattice_lengths_A": [2.97, 2.97, 5.714], "face": "(01-11)", "cells_in_the_ending": 1, "outer_planes_before_relaxing": "Ag₂F, Ag₂F at 2.4 Å", "on_the_relaxed_bare_face": "each element's outermost atom lies at a depth of 0.0 Å for F and 0.0 Å for Ag", "note": "The lattice lengths are the unstrained crystal's, and the bare levels the strained film's.", "bare_work_function_eV": 4.7}, "fit": "5 cells of Ag₂F(01-11) on 8 of CuS(0001), with [5-1-4-3] along [5-4-10], in 97.7 Å² and 171 atoms; the film is strained by +3.8% and +1.1% in the plane and −2.9% along its normal", "values": {"work_of_separation_J_per_m2": 1.2, "shortest_distance_across_A": 2.25, "contact_potential_eV": -0.92}, "standard_errors": {}, "definitions": {"work_of_separation_J_per_m2": "The energy to part the interface into two relaxed slabs, with the film still strained.", "shortest_distance_across_A": "The shortest distance between an atom of the substrate and one of the film.", "contact_potential_eV": "The film's work function less the substrate's, on the bare faces that join."}, "search": ["the learned potential PET-MAD, with D3's dispersion, relaxed 32 placings of 2 pairs of endings, and has a work of separation of 1.24 J/m² for this one", "CuS ends, before relaxing and in one cell of its face, in CuS, Cu at 2.3 Å", "Ag₂F ends, before relaxing and in one cell of its face, in Ag₂F, Ag₂F at 2.4 Å"], "other_endings": ["in the same DFT with CuS ending in Cu, S at 0.7 Å, S at 2.8 Å, which ranks 0.45 J/m² behind: contact potential +0.95 eV and work of separation 1.33 J/m², with a bare work function of 3.75 eV for CuS and F–Cu nearest across (its joined cell's furthest atom, of Ag, moved 0.27 Å)"], "bonding": "shortest distance across 2.25 Å (F–Cu, the film's atom first); contacts within 1.17 times their covalent radii and 0.7 Å of both atoms' shortest: Ag–S 7.2 per nm² at 2.64–2.83 Å, Ag–Cu 13.3 per nm² at 2.66–3.08 Å", "structure": {"cell_A": [[-1.877, 9.756, 0.0], [-9.387, -3.252, 0.0], [0.0, 0.0, 38.4]], "symbols": "Cu S S Cu Cu S Cu S S Cu Cu S Cu S S Cu Cu S Cu S S Cu Cu S Cu S S Cu Cu S Cu S S Cu Cu S Cu S S Cu Cu S Cu S S Cu Cu S Cu S S Cu Cu S Cu S S Cu Cu S Cu S S Cu Cu S Cu S S Cu Cu S Cu S S Cu Cu S Cu S S Cu Cu S Cu S S Cu Cu S Cu S S Cu Cu S Ag F Ag Ag F Ag Ag F Ag Ag F Ag Ag F Ag Ag F Ag Ag F Ag Ag F Ag Ag F Ag Ag F Ag Ag F Ag Ag F Ag Ag F Ag Ag F Ag Ag F Ag Ag F Ag Ag F Ag Ag F Ag Ag F Ag Ag F Ag Ag F Ag Ag F Ag Ag F Ag Ag F Ag Ag F Ag", "substrate_atoms": 96, "positions_from_the_learned_potential_A": [[-7.54, 2.16, 6.57], [-7.53, -0.01, 6.77], [-7.53, 0.0, 8.96], [-5.66, 1.08, 9.64], [-7.51, 2.17, 11.95], [-5.63, 1.08, 11.95], [-5.63, 1.08, 14.28], [-7.51, 0.0, 14.97], [-7.5, 0.0, 17.08], [-7.51, 2.17, 17.78], [-5.65, 1.16, 20.4], [-7.54, 2.22, 20.06], [-9.41, 5.41, 6.57], [-9.41, 3.24, 6.77], [-9.41, 3.25, 8.96], [-7.53, 4.34, 9.64], [-9.39, 5.42, 11.95], [-7.51, 4.34, 11.95], [-7.51, 4.34, 14.28], [-9.39, 3.25, 14.97], [-9.39, 3.25, 17.07], [-9.38, 5.41, 17.78], [-7.6, 4.41, 20.31], [-9.51, 5.45, 20.06], [-3.78, 2.16, 6.57], [-3.78, -0.01, 6.77], [-3.78, 0.0, 8.96], [-1.9, 1.08, 9.64], [-3.76, 2.17, 11.95], [-1.88, 1.08, 11.95], [-1.88, 1.08, 14.28], [-3.76, 0.0, 14.97], [-3.75, 0.0, 17.07], [-3.75, 2.17, 17.74], [-1.89, 1.09, 20.26], [-3.77, 2.19, 20.0], [-5.66, 5.41, 6.57], [-5.66, 3.24, 6.77], [-5.66, 3.25, 8.96], [-3.78, 4.34, 9.64], [-5.63, 5.42, 11.95], [-3.76, 4.34, 11.95], [-3.76, 4.34, 14.28], [-5.63, 3.25, 14.97], [-5.63, 3.25, 17.08], [-5.64, 5.42, 17.78], [-3.81, 4.34, 20.36], [-5.68, 5.44, 20.06], [-5.66, -1.1, 6.57], [-7.53, 6.49, 6.77], [-7.53, 6.5, 8.96], [-5.66, 7.59, 9.64], [-5.63, -1.08, 11.95], [-5.63, 7.59, 11.95], [-5.63, 7.59, 14.28], [-7.51, 6.5, 14.97], [-7.51, 6.51, 17.08], [-5.62, -1.08, 17.76], [-5.7, 7.62, 20.27], [-5.68, -1.0, 20.03], [-9.41, -1.1, 6.57], [-1.9, 9.74, 6.77], [-0.02, 0.0, 8.96], [-7.53, -2.17, 9.64], [-9.39, -1.08, 11.95], [-7.51, -2.17, 11.95], [-7.51, -2.17, 14.28], [0.0, 0.0, 14.97], [-11.26, 6.5, 17.07], [-9.38, -1.09, 17.75], [-7.53, -2.14, 20.34], [-9.4, -1.06, 20.03], [-1.9, 5.41, 6.57], [-1.9, 3.24, 6.77], [-1.9, 3.25, 8.96], [-9.41, 1.08, 9.64], [-1.88, 5.42, 11.95], [-9.39, 1.08, 11.95], [-9.39, 1.08, 14.28], [-1.88, 3.25, 14.97], [-1.87, 3.25, 17.06], [-1.87, 5.41, 17.74], [-9.41, 1.11, 20.25], [-1.94, 5.41, 20.01], [-3.78, 8.66, 6.57], [-3.78, 6.49, 6.77], [-3.78, 6.5, 8.96], [-1.9, 7.59, 9.64], [-3.76, 8.67, 11.95], [-1.88, 7.59, 11.95], [-1.88, 7.59, 14.28], [-3.76, 6.5, 14.97], [-3.75, 6.5, 17.08], [-3.75, 8.67, 17.76], [-1.96, 7.56, 20.48], [-3.79, 8.68, 20.04], [-4.2, 4.42, 31.74], [-1.72, 4.73, 31.83], [-0.74, 2.39, 31.63], [-2.49, 5.16, 29.5], [-1.54, 2.89, 29.39], [-8.43, -0.13, 29.35], [-2.22, 3.31, 27.19], [-9.15, 0.3, 27.14], [-8.21, -2.05, 27.08], [-9.86, 0.73, 24.92], [-8.93, -1.53, 24.93], [-3.34, 3.88, 24.77], [-9.66, -1.15, 22.63], [-10.64, 6.37, 22.73], [-1.59, 4.68, 22.51], [-2.7, 7.02, 31.74], [-9.61, 4.08, 31.83], [-8.63, 1.74, 31.63], [-10.38, 4.51, 29.5], [-9.42, 2.24, 29.39], [-6.93, 2.47, 29.35], [-10.1, 2.66, 27.19], [-7.65, 2.9, 27.14], [-6.71, 0.55, 27.08], [-8.36, 3.33, 24.92], [-7.37, 1.05, 24.91], [-1.86, 6.52, 24.76], [-8.11, 1.43, 22.65], [-7.24, -0.83, 22.69], [-9.43, 4.01, 22.47], [-5.7, 1.82, 31.74], [-3.22, 2.13, 31.83], [-2.24, -0.21, 31.63], [-4.0, 2.56, 29.5], [-3.04, 0.29, 29.39], [-0.54, 0.52, 29.35], [-3.72, 0.71, 27.19], [-1.27, 0.95, 27.14], [-2.2, 8.35, 27.08], [-1.98, 1.37, 24.92], [-2.93, 8.82, 24.92], [-4.88, 1.25, 24.77], [-1.78, -0.49, 22.64], [-2.68, 7.02, 22.62], [-3.15, 2.01, 22.53], [-10.58, 6.37, 31.74], [-8.1, 6.68, 31.83], [-7.13, 4.34, 31.63], [-8.88, 7.11, 29.5], [-7.92, 4.84, 29.39], [-5.42, 5.07, 29.35], [-8.6, 5.26, 27.19], [-6.15, 5.5, 27.14], [-5.2, 3.15, 27.08], [-6.87, 5.93, 24.92], [-5.83, 3.62, 24.91], [-9.77, 5.85, 24.76], [-6.56, 4.02, 22.72], [-5.67, 1.75, 22.63], [-7.99, 6.51, 22.44], [-7.2, -0.78, 31.74], [-4.73, -0.47, 31.83], [-5.62, 6.94, 31.63], [-5.5, -0.04, 29.5], [-6.42, 7.44, 29.39], [-3.92, 7.67, 29.35], [-7.1, 7.86, 27.19], [-4.65, 8.1, 27.14], [-3.7, 5.75, 27.08], [-5.37, 8.52, 24.92], [-4.35, 6.2, 24.9], [-6.41, -1.34, 24.77], [-5.1, 6.62, 22.68], [-4.14, 4.36, 22.64], [-4.69, -0.67, 22.5]], "relaxed_positions_A": [[-7.54, 2.16, 6.57], [-7.53, -0.01, 6.77], [-7.53, 0.0, 8.96], [-5.66, 1.08, 9.64], [-7.51, 2.17, 11.95], [-5.63, 1.08, 11.95], [-5.63, 1.08, 14.28], [-7.51, 0.0, 14.97], [-7.5, -0.0, 17.07], [-7.52, 2.17, 17.77], [-5.66, 1.14, 20.44], [-7.54, 2.21, 20.05], [-9.41, 5.41, 6.57], [-9.41, 3.24, 6.77], [-9.41, 3.25, 8.96], [-7.53, 4.34, 9.64], [-9.39, 5.42, 11.95], [-7.51, 4.34, 11.95], [-7.51, 4.34, 14.28], [-9.39, 3.25, 14.97], [-9.39, 3.25, 17.07], [-9.38, 5.41, 17.79], [-7.61, 4.4, 20.28], [-9.5, 5.46, 20.07], [-3.78, 2.16, 6.57], [-3.78, -0.01, 6.77], [-3.78, 0.0, 8.96], [-1.9, 1.08, 9.64], [-3.76, 2.17, 11.95], [-1.88, 1.08, 11.95], [-1.88, 1.08, 14.28], [-3.76, 0.0, 14.97], [-3.75, 0.0, 17.06], [-3.75, 2.17, 17.74], [-1.9, 1.1, 20.25], [-3.79, 2.2, 20.01], [-5.66, 5.41, 6.57], [-5.66, 3.24, 6.77], [-5.66, 3.25, 8.96], [-3.78, 4.34, 9.64], [-5.63, 5.42, 11.95], [-3.76, 4.34, 11.95], [-3.76, 4.34, 14.28], [-5.63, 3.25, 14.97], [-5.63, 3.25, 17.07], [-5.64, 5.43, 17.77], [-3.81, 4.36, 20.4], [-5.68, 5.44, 20.05], [-5.66, -1.1, 6.57], [-7.53, 6.49, 6.77], [-7.53, 6.5, 8.96], [-5.66, 7.59, 9.64], [-5.63, -1.08, 11.95], [-5.63, 7.59, 11.95], [-5.63, 7.59, 14.28], [-7.51, 6.5, 14.97], [-7.51, 6.5, 17.07], [-5.62, -1.08, 17.76], [-5.7, 7.63, 20.24], [-5.69, -1.01, 20.03], [-9.41, -1.1, 6.57], [-1.9, 9.74, 6.77], [-0.02, 0.0, 8.96], [-7.53, -2.17, 9.64], [-9.39, -1.08, 11.95], [-7.51, -2.17, 11.95], [-7.51, -2.17, 14.28], [0.0, 0.0, 14.97], [-11.25, 6.5, 17.07], [-9.39, -1.08, 17.75], [-7.54, -2.13, 20.38], [-9.41, -1.06, 20.03], [-1.9, 5.41, 6.57], [-1.9, 3.24, 6.77], [-1.9, 3.25, 8.96], [-9.41, 1.08, 9.64], [-1.88, 5.42, 11.95], [-9.39, 1.08, 11.95], [-9.39, 1.08, 14.28], [-1.88, 3.25, 14.97], [-1.87, 3.25, 17.06], [-1.88, 5.42, 17.75], [-9.43, 1.12, 20.22], [-1.95, 5.43, 20.01], [-3.78, 8.66, 6.57], [-3.78, 6.49, 6.77], [-3.78, 6.5, 8.96], [-1.9, 7.59, 9.64], [-3.76, 8.67, 11.95], [-1.88, 7.59, 11.95], [-1.88, 7.59, 14.28], [-3.76, 6.5, 14.97], [-3.75, 6.5, 17.07], [-3.76, 8.68, 17.76], [-1.95, 7.58, 20.5], [-3.79, 8.68, 20.03], [-4.17, 4.41, 31.76], [-1.7, 4.73, 31.84], [-0.72, 2.39, 31.64], [-2.47, 5.16, 29.52], [-1.51, 2.89, 29.4], [-8.4, -0.14, 29.37], [-2.19, 3.31, 27.21], [-9.13, 0.3, 27.15], [-8.18, -2.06, 27.1], [-9.85, 0.74, 24.94], [-8.9, -1.56, 24.95], [-3.34, 3.88, 24.8], [-9.66, -1.15, 22.67], [-10.64, 6.37, 22.73], [-1.59, 4.66, 22.53], [-2.67, 7.02, 31.76], [-9.58, 4.08, 31.84], [-8.6, 1.74, 31.64], [-10.35, 4.51, 29.52], [-9.4, 2.24, 29.4], [-6.9, 2.47, 29.37], [-10.08, 2.66, 27.21], [-7.63, 2.9, 27.15], [-6.68, 0.54, 27.1], [-8.36, 3.33, 24.93], [-7.36, 1.04, 24.92], [-1.85, 6.51, 24.78], [-8.13, 1.41, 22.65], [-7.25, -0.84, 22.68], [-9.43, 3.99, 22.48], [-5.67, 1.81, 31.76], [-3.2, 2.13, 31.84], [-2.22, -0.22, 31.64], [-3.97, 2.56, 29.52], [-3.02, 0.29, 29.4], [-0.52, 0.51, 29.37], [-3.7, 0.7, 27.21], [-1.24, 0.95, 27.15], [-2.17, 8.35, 27.1], [-1.98, 1.37, 24.95], [-2.9, 8.79, 24.94], [-4.87, 1.25, 24.8], [-1.77, -0.47, 22.66], [-2.69, 7.01, 22.6], [-3.14, 2.01, 22.56], [-10.56, 6.37, 31.76], [-8.08, 6.68, 31.84], [-7.1, 4.34, 31.64], [-8.85, 7.11, 29.52], [-7.9, 4.84, 29.4], [-5.4, 5.07, 29.37], [-8.58, 5.26, 27.21], [-6.13, 5.5, 27.15], [-5.18, 3.15, 27.1], [-6.87, 5.94, 24.92], [-5.83, 3.6, 24.92], [-9.75, 5.84, 24.79], [-6.58, 4.02, 22.7], [-5.68, 1.76, 22.62], [-7.98, 6.52, 22.45], [-7.18, -0.79, 31.76], [-4.7, -0.47, 31.84], [-5.6, 6.94, 31.64], [-5.47, -0.04, 29.52], [-6.4, 7.44, 29.4], [-3.9, 7.67, 29.37], [-7.08, 7.86, 27.21], [-4.62, 8.1, 27.15], [-3.68, 5.75, 27.1], [-5.37, 8.52, 24.93], [-4.35, 6.19, 24.91], [-6.39, -1.34, 24.79], [-5.09, 6.64, 22.67], [-4.16, 4.36, 22.62], [-4.66, -0.65, 22.5]], "largest_force_eV_per_A": 0.023}, "notes_on_the_results": {"warnings": ["The comparison with measurements ranked the pairs of endings by their works of separation less the learned potential's costs of cutting their faces, and wasn't repeated with this ranking."]}, "run_times": ["structure search with the learned potential PET-MAD and D3 (171 atoms): 340 s on 16 vCPUs (AMD EPYC).", "r²SCAN+rVV10 relaxation of a slab in our DFT code, 5 runs (75 to 171 atoms): 116 to 603 s each on 16 vCPUs (Intel Xeon).", "r²SCAN+rVV10 single point of a slab in our DFT code, 2 runs (171 atoms): 188 to 209 s each on 60 vCPUs (AMD EPYC).", "r²SCAN+rVV10 single point of a slab in our DFT code, 3 runs (75 to 96 atoms): 139 to 282 s each on 16 vCPUs (Intel Xeon).", "r²SCAN+rVV10 single points of two or three slabs that differ in their far faces, for the ranking, in our DFT code (12 to 24 atoms): 168 s on 16 vCPUs (Intel Xeon)."]}